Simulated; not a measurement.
{"formula": "Ni2MnTi3(PO4)6", "space_group": "R3", "property": "altermagnetism and spin splitting", "method": {"name": "r²SCAN+U (U = 2.4 eV on Ni, 1.7 eV on Mn and 1.4 eV on Ti)", "program": "dft", "known_error": "Its classing of a given order agreed with a second analysis for all 137 antiferromagnets in our tests, so it is as sure as the calculated order and structure."}, "notes": ["The remaining notes are on the crystal's structure and ground state.", "In our tests on oxides, the gap in r²SCAN with a U missed measured ones by 0.5 eV on average, and was about as often too wide as too narrow.", "r²SCAN+U can choose the wrong magnetic order, or give one to a crystal that really has none."], "structure": {"cell": {"a": 8.594, "c": 20.383}, "sites": [["Ni", "3a", 0, 0, 0.0004], ["Ni", "3a", 0, 0, 0.4994], ["Mn", "3a", 0, 0, 0.1422], ["Ti", "3a", 0, 0, 0.3519], ["Ti", "3a", 0, 0, 0.6438], ["Ti", "3a", 0, 0, 0.8553], ["P", "9b", 0.0334, 0.365, 0.9129], ["P", "9b", 0.0413, 0.672, 0.4145], ["O", "9b", 0.0047, 0.1909, 0.306], ["O", "9b", 0.0011, 0.8092, 0.8098], ["O", "9b", 0.0171, 0.1787, 0.9246], ["O", "9b", 0.0173, 0.8381, 0.4234], ["O", "9b", 0.1193, 0.4499, 0.8498], ["O", "9b", 0.1622, 0.6932, 0.7336], ["O", "9b", 0.1679, 0.7038, 0.3566], ["O", "9b", 0.1618, 0.4946, 0.244]], "relaxed_in": "r²SCAN+U (U = 2.4 eV on Ni, 1.7 eV on Mn and 1.4 eV on Ti)", "starting_structure": "a calculated one from the Materials Project"}, "values": {"is_altermagnet": false, "largest_spin_moment_within_a_sphere_μB": 4.12}, "ground_state": {"method": "r²SCAN+U", "program": "dft", "energy_above_hull_meV_per_atom": 36, "magnetic_order": "antiferromagnetic"}, "notes_on_the_results": {"notes": ["In the calculated order, spins are parallel out to 2.89 Å, and opposed in all of the Mn–Ni2 pairs at 4.99 Å and in all of the Ni1–Ni2 pairs at 6.00 Å. An element's sites are numbered as they come in the structure. The real crystal's pattern can be another.", "It isn't an altermagnet, since a translation takes one spin's atoms to the other's, which makes the two spins' bands the same at every k-point. None of the orders that were searched is one."]}}